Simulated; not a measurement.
{"property": "how strain changes a hop's barrier", "host": "bcc Nb", "formula": "Nb", "defect": "Ta on a site of Nb paired with a vacancy of Nb", "symbol": "Ta_Nb–v_Nb", "method": "Plane-wave PAW DFT, in a supercell of 128 sites with 4×4×4 k-points, Methfessel–Paxton smearing of 0.2 eV and the defect's own symmetry, at 0 K and without vibrations, dispersion or spin–orbit coupling. The starts are the lowest form and the highest saddle of the lowest path for long-range travel that a search with elastic bands had found in r²SCAN, without strain and with an older build. That path keeps the vacancy within 4.7 Å of the guest. PBEsol relaxed the atoms to 0.005 eV/Å without strain, and to 0.01 at each strain of the series. The saddle, to twice those forces, came from a minimum-mode search on 2×2×2 k-points that tested its curvature and order once but not its ends, and was mostly followed by relaxations across that mode and our own Newton steps along it. r²SCAN and RPBE each moved the atoms again, without strain. Each method has its own lattice and elastic constants, and its cutoff's middle is 390 eV in PBEsol, 450 eV in r²SCAN and 390 eV in RPBE. Each relaxed cell was searched for lower electronic states of that symmetry. A strained one starts from the unstrained structure and magnetic order, so another form may come lower under strain. Dipoles come from the stress less the perfect supercell's, averaged over the defect's own symmetry.", "known_error": "This kind missed its check against measurements. The main methods missed five measured migration volumes, all small and four of them in metals, by 93% of their mean size on average, and one in its sign. PBEsol came within 15% on average of ten activation volumes of diffusion in Cu, Ag, Au and Al, but those are mostly the vacancy's formation. Five interstitials' anisotropies at rest in bcc metals came within 4% on average, though four were measured only as one range. No compound or saddle's anisotropy was checked. The k-mesh suits the barrier and the migration volume, in which its error mostly cancels, but is coarse for each state's own relaxation volume and dipole. ", "definitions": "Strain and stress are positive in tension. The conventional cell's a lies along x and its b in the plane of x and y, and tensors are listed as xx, yy, zz, yz, xz and xy. The elastic dipole is minus the formation energy's slope in the strain, with the atoms' chemical potentials fixed. The relaxation volume is that energy's slope in the pressure, where 1 Å³ is 6.24 meV/GPa. It's the crystal's change of volume at a fixed number of sites. An atom's listed neighbours are only its nearest, and may leave out bonds that are over about a tenth longer. So these volumes and the series leave out the new site that a vacancy's atom may take elsewhere, which its formation volume and enthalpy would include. The barrier is the saddle's energy over the lowest form's, which needn't lie beside it, and leaves out the defect's formation. The migration dipole is the saddle's less the mean over the lowest form's orientations, and a positive migration volume means that pressure raises the barrier. Under biaxial strain the crystal is a film on the named plane with a free face, and under uniaxial stress a bar along the named direction with free sides, both by linear elasticity. Slopes are for the printed orientation under each equivalent plane or direction. The series takes at each sign the one that lowers the energy most, as if the defect could turn, and does so for the form and the saddle separately, so it gives the easiest copy of this hop, which needn't be enough for long-range travel. The barrier's slopes hold only while a strain splits the lowest form's orientations by less than kT.", "notes": ["PBEsol's C44 for niobium is about half the measured one.", "The test that the saddle is of first order didn't settle."], "host_crystal": {"space_group": "Im-3m", "a_b_c_Å": {"PBEsol": [3.271, 3.271, 3.271], "r²SCAN": [3.303, 3.303, 3.303], "RPBE": [3.329, 3.329, 3.329]}, "volume_per_atom_Å3": {"PBEsol": 17.51, "r²SCAN": 18.02, "RPBE": 18.45}, "bulk_modulus_GPa": {"PBEsol": 182, "r²SCAN": 175, "RPBE": 163}, "elastic_constants_in_PBEsol_GPa": {"C11": 265, "C12": 141, "C44": 15}}, "lowest_form": {"structure_in_PBEsol": {"point_group_within_0.04_Å": "mm2", "in_words": "One Ta has 8 Nb at 2.83 to 2.86 Å, and lies on a site of Nb, which in the perfect crystal has 8 neighbours at a mean 2.83 Å. A site of Nb, which in the perfect crystal has 8 neighbours at a mean 2.83 Å, is empty, with 8 Nb at 2.69 to 2.72 Å from its middle.", "nearest_atoms_Å": ["Ta -1.62 -1.62 0.00", "Nb 0.07 0.07 -1.56", "Nb 3.18 3.18 1.56", "Nb 0.07 0.07 1.56", "Nb 3.18 3.18 -1.56", "Nb 3.19 0.05 -1.56", "Nb 0.05 3.19 -1.56", "Nb 3.19 0.05 1.56", "Nb 0.05 3.19 1.56", "Nb -3.26 -0.01 -1.65", "Nb -0.01 -3.26 -1.65", "Nb -0.01 -3.26 1.65", "Nb -3.26 -0.01 1.65", "Nb -3.28 -3.28 -1.64", "Nb -3.28 -3.28 1.64"]}, "Bader_charges_and_volumes_in_PBEsol": "Ta -0.11 e and 18.5 Å³", "elastic_dipole_eV": {"PBEsol": [-8.6, -8.6, -8.6, 0.0, 0.0, -0.2], "r²SCAN": [-8.5, -8.5, -8.3, 0.0, 0.0, -0.6], "RPBE": [-7.7, -7.7, -7.7, 0.0, 0.0, -0.2]}, "relaxation_volume_Å3": {"PBEsol": -7.5, "r²SCAN": -7.7, "RPBE": -7.6}}, "saddle": {"structure_in_PBEsol": {"point_group_within_0.04_Å": "-3m", "in_words": "One Ta lies between the sites, with 6 Nb at 2.82 Å. A site of Nb, which in the perfect crystal has 8 neighbours at a mean 2.83 Å, is empty, with 1 Nb at 2.51 Å, 3 Nb at 2.77 Å and 3 Nb at 2.93 Å from its middle. A second has the same distances. The host's other largest moves are Nb by 0.33 Å and Nb by 0.33 Å.", "nearest_atoms_Å": ["Ta 0.00 0.00 0.00", "Nb -2.27 -2.27 2.27", "Nb 2.27 2.27 -2.27", "Nb -2.36 -2.36 -0.89", "Nb 2.36 -0.89 -2.36", "Nb 2.36 2.36 0.89", "Nb 0.89 -2.36 2.36", "Nb -0.89 2.36 -2.36", "Nb -2.36 0.89 2.36", "Nb 2.54 -0.86 0.86", "Nb -2.54 0.86 -0.86", "Nb -0.86 2.54 0.86", "Nb -0.86 -0.86 -2.54", "Nb 0.86 0.86 2.54", "Nb 0.86 -2.54 -0.86"]}, "Bader_charges_and_volumes_in_PBEsol": "Ta -0.01 e and 21.8 Å³", "elastic_dipole_eV": {"PBEsol": [-8.9, -8.9, -8.9, 3.0, 3.0, -3.0], "r²SCAN": [-9.0, -9.0, -9.0, 3.5, 3.5, -3.5], "RPBE": [-7.9, -7.9, -7.9, 3.1, 3.1, -3.1]}, "relaxation_volume_Å3": {"PBEsol": -7.8, "r²SCAN": -8.2, "RPBE": -7.8}}, "hop": {"largest_moves_between_its_ends": "Ta by (1.5, 1.5, -1.5) Å", "barrier_eV": {"PBEsol": 0.55, "r²SCAN": 0.56, "RPBE": 0.59}, "migration_dipole_eV": {"PBEsol": [-0.3, -0.3, -0.3, 3.0, 3.0, -3.0], "r²SCAN": [-0.6, -0.6, -0.6, 3.5, 3.5, -3.5], "RPBE": [-0.2, -0.2, -0.2, 3.1, 3.1, -3.1]}, "migration_volume_Å3": {"PBEsol": -0.3, "r²SCAN": -0.5, "RPBE": -0.2}, "slopes_of_the_barrier": {"meV_per_%_of_biaxial_strain": {"(1 1 0), (1 0 -1), (0 1 -1)": {"PBEsol": -75, "r²SCAN": -85, "RPBE": -75}, "(1 -1 0), (1 0 1), (0 1 1)": {"PBEsol": 78, "r²SCAN": 91, "RPBE": 77}}, "meV_per_%_of_strain_under_uniaxial_stress": {"[1 0 0], [0 1 0], [0 0 1]": {"PBEsol": 1, "r²SCAN": 2, "RPBE": 1}}}, "classical_rates_with_an_assumed_prefactor_of_1e13_per_s": {"at_400_°C": {"log10_of_hops_per_s": {"PBEsol": 8.8, "r²SCAN": 8.8, "RPBE": 8.6}, "factor_at_1_GPa_of_pressure": {"PBEsol": 1.0, "r²SCAN": 1.1, "RPBE": 1.0}, "range_of_the_methods_in_decades": 0.3}}}, "agreement_of_the_methods": "Each of the defect's volumes and slopes has 3 methods. Of the 5 that aren't close to zero, they agree on every sign, and their range is a median 13% of the largest size.", "series_in_PBEsol": {"hydrostatic_pressure": {"volume_change_%": [-1.5, 0.0, 1.5], "pressure_GPa": [2.82, 0.0, -2.65], "lowest_form": {"mean_distance_from_Ta_to_its_8_nearest_Nb_Å": [2.832, 2.845, 2.859], "mean_distance_from_an_empty_site_of_Nb_to_its_neighbours_Å": [2.687, 2.706, 2.727]}, "saddle": {"mean_distance_from_Ta_to_its_6_nearest_Nb_Å": [2.802, 2.818, 2.832], "mean_distance_from_an_empty_site_of_Nb_to_its_neighbours_less_any_that_has_left_its_site_Å": [2.784, 2.801, 2.818]}, "barrier_eV": [0.549, 0.555, 0.559]}, "biaxial_strain_on_(1 1 0)_unless_another_is_named": {"strain_%": [-2.0, -1.0, 0.0, 1.0, 2.0], "stress_GPa": [-2.98, -1.47, 0.0, 1.09, 1.8], "volume_change_per_unit_strain": 0.49, "lowest_form": {"plane": ["(1 -1 0)", "(1 -1 0)", null, "(1 1 0)", "(1 1 0)"], "mean_distance_from_Ta_to_its_8_nearest_Nb_Å": [2.837, 2.841, 2.845, 2.85, 2.854], "mean_distance_from_an_empty_site_of_Nb_to_its_neighbours_Å": [2.691, 2.698, 2.706, 2.712, 2.718]}, "saddle": {"plane": ["(1 -1 0)", "(1 -1 0)", null, "(1 1 0)", "(1 1 0)"], "mean_distance_from_Ta_to_its_6_nearest_Nb_Å": [2.815, 2.817, 2.818, 2.826, 2.828], "mean_distance_from_an_empty_site_of_Nb_to_its_neighbours_less_any_that_has_left_its_site_Å": [2.792, 2.796, 2.801, 2.808, 2.812]}, "barrier_eV": [0.459, 0.489, 0.555, 0.498, 0.487]}, "uniaxial_stress_along_[1 0 0]_unless_another_is_named": {"strain_%": [-1.0, 0.0, 1.0], "stress_GPa": [-1.64, 0.0, 1.69], "volume_change_per_unit_strain": 0.3, "lowest_form": {"mean_distance_from_Ta_to_its_8_nearest_Nb_Å": [2.843, 2.845, 2.848], "mean_distance_from_an_empty_site_of_Nb_to_its_neighbours_Å": [2.702, 2.706, 2.71]}, "saddle": {"mean_distance_from_Ta_to_its_6_nearest_Nb_Å": [2.815, 2.818, 2.82], "mean_distance_from_an_empty_site_of_Nb_to_its_neighbours_less_any_that_has_left_its_site_Å": [2.797, 2.801, 2.804]}, "barrier_eV": [0.543, 0.555, 0.543]}}, "run_times": ["PBEsol relaxation and search for lower states of the perfect supercell, in the DFT code (128 atoms): 72 s on 32 vCPUs (AMD EPYC).", "PBEsol relaxation and search for lower states, in the DFT code, 2 runs (127 atoms): 447 to 485 s each on 32 vCPUs (AMD EPYC).", "PBEsol relaxations and searches for lower states under strain of the perfect supercell, in the DFT code, 4 runs (128 atoms): 153 to 750 s each on 32 vCPUs (AMD EPYC).", "PBEsol relaxations and searches for lower states under strain, in the DFT code, 3 runs (127 atoms): 1,600 to 5,601 s each on 32 vCPUs (Intel Xeon).", "PBEsol saddle search, in the DFT code (127 atoms): 1,445 s on 32 vCPUs (AMD EPYC).", "PBEsol saddle search and search for lower states, in the DFT code (127 atoms): 309 s on 32 vCPUs (AMD EPYC).", "PBEsol saddle searches and searches for lower states under strain, in the DFT code, 3 runs (127 atoms): 632 to 1,628 s each on 32 vCPUs (AMD EPYC).", "r²SCAN relaxation and search for lower states of the perfect supercell, in the DFT code (128 atoms): 108 s on 32 vCPUs (Intel Xeon).", "r²SCAN relaxation and search for lower states, in the DFT code (127 atoms): 1,404 s on 32 vCPUs (AMD EPYC).", "r²SCAN saddle search and search for lower states, in the DFT code (127 atoms): 863 s on 32 vCPUs (Intel Xeon).", "RPBE relaxation and search for lower states of the perfect supercell, in the DFT code (128 atoms): 79 s on 32 vCPUs (AMD EPYC).", "RPBE relaxation and search for lower states, in the DFT code (127 atoms): 419 s on 32 vCPUs (AMD EPYC).", "RPBE saddle search and search for lower states, in the DFT code (127 atoms): 307 s on 32 vCPUs (Intel Xeon)."]}